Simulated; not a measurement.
{"material": "amorphous Hf₀.₆Ta₀.₄O₁.₆N₀.₄ on 4H-SiC", "family": "amorphous insulators on GaN and silicon carbide", "design": {"channel": "4H-SiC", "host": "Hf", "guest": "Ta", "share": 0.4, "nitrogen": 0.2}, "what": "one cell of amorphous Hf₀.₆Ta₀.₄O₁.₆N₀.₄", "formula": "Hf21Ta14N14O56", "method": "Quenched from the melt with the learned potential PET-MAD, which also gave the vibrations, and relaxed with its cell in r²SCAN (our DFT code). The gap with vibrations is from one snapshot, so its difference from the gap at rest is noisy. A gap is at Γ. It passes over one filled level for every 20 anions, and up to as many empty ones that are spread over fewer than ten atoms. The optical permittivity is from r²SCAN in VASP.", "check_against_measurements": {"summary": "Barriers for holes were compared with 18 photoemission values from three groups, mostly of simple oxides on GaN. A change of insulator within one group's values was 0.63 eV off, against 1.03 eV for predicting no change, but among the metal oxides alone it was hardly better than predicting no change. Barriers for electrons failed the same check (1.6 eV off, no better than no change), and oxynitrides, the interface's own dipole and the other properties are unchecked.", "properties": {"barrier for holes": {"bar": "missed, with an error in a change of 0.63 eV, where 0.5 was allowed and predicting no change gives 1.03", "least_change_taken_as_resolved": "0.65 eV"}}, "failed": {"barrier for electrons": "an error in a change of 1.63 eV, against a bar of 0.50 and 1.60 for predicting no change"}}, "known_limit": "Against 12 measured cases on GaN and SiC, ten of this method's conduction edges were within about 0.8 eV, as often high as low. MgO's was about 3 eV too low, and that of an oxide of Al and Ti 1.5 eV too high. So a change in the barrier for electrons between insulators was no better than predicting none.", "caveats": ["By our own rule, a cell is partly crystallised if its cations' strongest Bragg peak is over half a perfect crystal's. Glassy ones have 0.15 to 0.4 of it, and some lie between.", "The hybrid's gaps of these glasses can miss those of real films by about 2 eV either way. Silica's is 9.9 eV against a measured 8.9 (Afanas'ev and Stesmans, 2000), and MgO's barriers on GaN are 2.3 eV for holes and 0.1 for electrons, against a measured 1.2 and 2.8 (Supardan and colleagues, 2019)."], "quench_ps": 14.7, "partly_crystallised": false, "density_g_cm3": 8.606, "optical_permittivity_zz": 4.651, "gap_ev": {"r2scan": 3.218, "hse06": 4.107, "dielectric_dependent_pbe0": 4.576, "dielectric_dependent_pbe0_with_vibrations": 4.582}, "cations": {"Hf": {"anions_around": 6.143, "median_bond_angstrom": 2.116}, "Ta": {"anions_around": 5.5, "median_bond_angstrom": 1.986}}, "largest_force_left_ev_angstrom": 0.055, "structure_from_learned_potential": {"lattice_angstrom": [[11.253, 0.0, 0.0], [0.0, 11.253, 0.0], [0.0, 0.0, 11.253]], "sites_fractional": [["Hf", 0.0684, 0.2527, 0.9286], ["N", 0.7589, 0.4399, 0.8578], ["Hf", 0.1585, 0.6293, 0.9942], ["Ta", 0.1902, 0.2015, 0.2573], ["Hf", 0.8316, 0.2022, 0.4619], ["O", 0.283, 0.5349, 0.8761], ["O", 0.3733, 0.6295, 0.0672], ["Ta", 0.3998, 0.0877, 0.6616], ["Ta", 0.3517, 0.6837, 0.7572], ["O", 0.2854, 0.545, 0.6544], ["Ta", 0.9923, 0.7356, 0.7064], ["O", 0.5753, 0.6215, 0.4198], ["N", 0.5101, 0.0458, 0.0367], ["O", 0.5843, 0.3461, 0.3268], ["O", 0.4407, 0.0077, 0.5208], ["O", 0.0293, 0.907, 0.4155], ["O", 0.2272, 0.0815, 0.6116], ["Hf", 0.1949, 0.9495, 0.8559], ["N", 0.353, 0.6089, 0.3474], ["N", 0.6035, 0.8055, 0.1137], ["O", 0.3259, 0.0778, 0.825], ["Hf", 0.9503, 0.5167, 0.462], ["O", 0.2125, 0.3574, 0.298], ["Hf", 0.8866, 0.565, 0.903], ["Hf", 0.3549, 0.1396, 0.9937], ["O", 0.6205, 0.8877, 0.589], ["Ta", 0.5311, 0.6573, 0.0351], ["O", 0.0577, 0.0843, 0.848], ["O", 0.0498, 0.3036, 0.7625], ["O", 0.0752, 0.4212, 0.5658], ["O", 0.5422, 0.4896, 0.9771], ["N", 0.8755, 0.852, 0.6279], ["O", 0.316, 0.8458, 0.7698], ["O", 0.2517, 0.3277, 0.683], ["Hf", 0.1739, 0.8843, 0.1436], ["N", 0.8988, 0.2267, 0.0032], ["O", 0.2049, 0.0144, 0.2802], ["Ta", 0.5953, 0.9708, 0.4441], ["Hf", 0.9082, 0.5922, 0.1983], ["O", 0.6833, 0.107, 0.4641], ["O", 0.5416, 0.0682, 0.2818], ["O", 0.8597, 0.3701, 0.4378], ["Hf", 0.9425, 0.0209, 0.7132], ["Hf", 0.657, 0.0483, 0.923], ["O", 0.0507, 0.4701, 0.9143], ["Hf", 0.7761, 0.8169, 0.0181], ["O", 0.0763, 0.8901, 0.728], ["N", 0.5345, 0.4271, 0.7236], ["Hf", 0.2076, 0.5372, 0.2601], ["O", 0.1711, 0.8128, 0.9715], ["O", 0.1458, 0.1748, 0.4229], ["O", 0.4637, 0.2806, 0.018], ["O", 0.1611, 0.7039, 0.1738], ["Ta", 0.6073, 0.2592, 0.7206], ["Ta", 0.5023, 0.4944, 0.326], ["O", 0.2016, 0.4829, 0.0929], ["O", 0.7127, 0.6474, 0.9627], ["N", 0.8313, 0.6426, 0.376], ["O", 0.5918, 0.5857, 0.1968], ["O", 0.9526, 0.5643, 0.7299], ["Ta", 0.9068, 0.0913, 0.1343], ["O", 0.5513, 0.0852, 0.7558], ["O", 0.3531, 0.8736, 0.1568], ["O", 0.3414, 0.1792, 0.184], ["Ta", 0.3916, 0.4082, 0.6246], ["Hf", 0.7161, 0.8346, 0.7218], ["N", 0.4899, 0.6747, 0.8559], ["O", 0.9799, 0.6511, 0.0379], ["O", 0.7843, 0.0149, 0.7802], ["O", 0.2771, 0.8362, 0.456], ["O", 0.7435, 0.8795, 0.3843], ["Hf", 0.3637, 0.432, 0.015], ["N", 0.9581, 0.138, 0.5796], ["Hf", 0.1788, 0.9828, 0.4511], ["Hf", 0.1099, 0.243, 0.5926], ["O", 0.8702, 0.1368, 0.2899], ["Hf", 0.8948, 0.8047, 0.4518], ["N", 0.0356, 0.5294, 0.3089], ["Hf", 0.5216, 0.2416, 0.1971], ["O", 0.0073, 0.9589, 0.1389], ["O", 0.6802, 0.2572, 0.1219], ["O", 0.0122, 0.6827, 0.5445], ["Ta", 0.5016, 0.9346, 0.1709], ["O", 0.0742, 0.1969, 0.1386], ["O", 0.4174, 0.4175, 0.1928], ["Ta", 0.4108, 0.735, 0.4412], ["O", 0.1417, 0.6707, 0.7858], ["O", 0.883, 0.756, 0.8491], ["O", 0.6697, 0.2285, 0.8818], ["N", 0.7815, 0.0016, 0.0532], ["O", 0.7294, 0.2624, 0.6213], ["O", 0.2196, 0.0244, 0.0235], ["N", 0.5177, 0.8385, 0.3444], ["Hf", 0.1284, 0.4769, 0.7416], ["O", 0.8395, 0.4677, 0.0855], ["O", 0.6524, 0.8702, 0.8863], ["Hf", 0.6706, 0.7263, 0.2971], ["O", 0.6977, 0.6553, 0.7133], ["O", 0.8179, 0.7485, 0.1766], ["N", 0.4549, 0.2377, 0.622], ["Ta", 0.6254, 0.5455, 0.8168], ["O", 0.4189, 0.4237, 0.467], ["O", 0.4325, 0.7034, 0.6092], ["Ta", 0.7681, 0.3306, 0.0023], ["O", 0.243, 0.2874, 0.9602]]}, "structure_after_r2scan": {"lattice_angstrom": [[11.386, 0.147, -0.128], [0.147, 11.148, -0.092], [-0.128, -0.092, 11.213]], "sites_fractional": [["Hf", 0.0661, 0.2578, 0.9321], ["N", 0.7584, 0.4385, 0.8527], ["Hf", 0.1517, 0.6313, 0.9932], ["Ta", 0.1933, 0.2037, 0.2579], ["Hf", 0.8283, 0.2043, 0.4625], ["O", 0.2824, 0.5357, 0.8765], ["O", 0.3814, 0.626, 0.0704], ["Ta", 0.4003, 0.0846, 0.6638], ["Ta", 0.3504, 0.6797, 0.7581], ["O", 0.2805, 0.5444, 0.6529], ["Ta", 0.9883, 0.7351, 0.7067], ["O", 0.5779, 0.6211, 0.4229], ["N", 0.5105, 0.0468, 0.0409], ["O", 0.5886, 0.3398, 0.3307], ["O", 0.4406, 0.0079, 0.5196], ["O", 0.0318, 0.9036, 0.4134], ["O", 0.2265, 0.0775, 0.613], ["Hf", 0.1924, 0.9515, 0.8536], ["N", 0.3586, 0.6107, 0.3459], ["N", 0.606, 0.8034, 0.1151], ["O", 0.3268, 0.0738, 0.8255], ["Hf", 0.9545, 0.5157, 0.4589], ["O", 0.2177, 0.3611, 0.2995], ["Hf", 0.8838, 0.5636, 0.8983], ["Hf", 0.352, 0.1394, 0.9943], ["O", 0.6172, 0.8828, 0.5894], ["Ta", 0.5353, 0.6523, 0.0383], ["O", 0.0554, 0.0878, 0.8468], ["O", 0.0523, 0.3045, 0.7632], ["O", 0.0766, 0.4206, 0.5657], ["O", 0.5517, 0.4836, 0.9789], ["N", 0.8721, 0.8534, 0.6253], ["O", 0.3099, 0.8417, 0.768], ["O", 0.251, 0.3273, 0.6833], ["Hf", 0.176, 0.8882, 0.1406], ["N", 0.8959, 0.2285, 0.0021], ["O", 0.2067, 0.0152, 0.2803], ["Ta", 0.5953, 0.9708, 0.4452], ["Hf", 0.9089, 0.5936, 0.197], ["O", 0.687, 0.1027, 0.4683], ["O", 0.5437, 0.0676, 0.285], ["O", 0.8633, 0.3703, 0.4348], ["Hf", 0.9376, 0.023, 0.7126], ["Hf", 0.6547, 0.051, 0.9281], ["O", 0.0502, 0.4709, 0.9166], ["Hf", 0.7767, 0.816, 0.0204], ["O", 0.0702, 0.889, 0.7305], ["N", 0.5304, 0.4279, 0.7218], ["Hf", 0.2101, 0.5403, 0.2609], ["O", 0.1688, 0.8144, 0.9687], ["O", 0.1484, 0.1783, 0.423], ["O", 0.4613, 0.2785, 0.0145], ["O", 0.1627, 0.7077, 0.1717], ["Ta", 0.6061, 0.2593, 0.7188], ["Ta", 0.5071, 0.4915, 0.329], ["O", 0.207, 0.4875, 0.0924], ["O", 0.7134, 0.6474, 0.9615], ["N", 0.8326, 0.6404, 0.3744], ["O", 0.5959, 0.5804, 0.1997], ["O", 0.9507, 0.5627, 0.7285], ["Ta", 0.9043, 0.0955, 0.1329], ["O", 0.5506, 0.0835, 0.7555], ["O", 0.3548, 0.8749, 0.1495], ["O", 0.3428, 0.1789, 0.1851], ["Ta", 0.3885, 0.4061, 0.622], ["Hf", 0.7177, 0.8368, 0.7234], ["N", 0.489, 0.6718, 0.8587], ["O", 0.9743, 0.656, 0.0367], ["O", 0.7835, 0.0168, 0.7827], ["O", 0.2806, 0.8364, 0.4556], ["O", 0.7414, 0.8774, 0.3871], ["Hf", 0.3661, 0.4338, 0.0148], ["N", 0.958, 0.1374, 0.5774], ["Hf", 0.1774, 0.9828, 0.4501], ["Hf", 0.1089, 0.2402, 0.5943], ["O", 0.869, 0.1378, 0.2901], ["Hf", 0.8971, 0.8056, 0.4485], ["N", 0.0392, 0.5337, 0.3067], ["Hf", 0.5238, 0.2381, 0.1952], ["O", 0.0101, 0.9649, 0.1352], ["O", 0.679, 0.2572, 0.1192], ["O", 0.0121, 0.6814, 0.545], ["Ta", 0.5011, 0.9328, 0.172], ["O", 0.075, 0.2042, 0.1405], ["O", 0.4232, 0.4148, 0.1933], ["Ta", 0.4164, 0.7356, 0.4434], ["O", 0.1355, 0.6682, 0.7881], ["O", 0.8777, 0.757, 0.8462], ["O", 0.6666, 0.2296, 0.8808], ["N", 0.7818, 0.0018, 0.0549], ["O", 0.7256, 0.2659, 0.6198], ["O", 0.2177, 0.0274, 0.0215], ["N", 0.5177, 0.8382, 0.3431], ["Hf", 0.1296, 0.4747, 0.7419], ["O", 0.8396, 0.4691, 0.0833], ["O", 0.653, 0.8733, 0.8877], ["Hf", 0.671, 0.7237, 0.2985], ["O", 0.696, 0.6548, 0.7142], ["O", 0.8178, 0.7524, 0.1819], ["N", 0.4513, 0.2354, 0.6228], ["Ta", 0.6239, 0.5471, 0.8139], ["O", 0.422, 0.424, 0.4663], ["O", 0.4315, 0.6964, 0.6117], ["Ta", 0.7636, 0.3336, 0.0014], ["O", 0.2398, 0.2884, 0.9619]]}, "run_times": ["r²SCAN and HSE06 on the channel's crystal in our DFT code (8 atoms): 8 s on 16 vCPUs (Intel Xeon).", "melt, quench and vibrations of the glass with PET-MAD, 6 runs (105 atoms): 823 to 2,530 s each on 4 vCPUs (AMD EPYC, Intel Xeon).", "r²SCAN relaxation of the glass in our DFT code, 6 runs (105 atoms): 211 to 1,931 s each on 16 vCPUs (AMD EPYC, Intel Xeon).", "levels of the glass in our DFT code, once with HSE06 and twice with dielectric-dependent PBE0, 6 runs (105 atoms): 334 to 1,585 s each on 16 vCPUs (AMD EPYC, Intel Xeon).", "melt and quench of the insulator on the channel with PET-MAD, 10 runs (275 atoms): 634 to 3,030 s each on 16 vCPUs (AMD EPYC, Intel Xeon).", "r²SCAN relaxation of the stack in our DFT code, 10 runs (371 atoms): 247 to 901 s each on 16 vCPUs (AMD EPYC, Intel Xeon)."]}